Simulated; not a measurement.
{"formula": "Ti3AlC2", "space_group": "P6_3/mmc", "property": "the elastic constants, and the bulk, shear and Young's moduli", "method": {"name": "small strains, starting from the crystal as relaxed in AM05", "program": "VASP 6.6.1", "run_in": "AM05", "as_run": ["VASP strained the relaxed crystal, in AM05."], "in_general": "The cell is strained slightly along each independent direction, its atoms are relaxed, and the elastic constants are read from the stresses, in the ground state's own method and magnetic order. The moduli are Hill's means for a dense polycrystal at 0 K. They say how a perfect crystal gives at first, and nothing of when it yields or breaks. Our DFT code, VASP or ABINIT gives the forces and stresses, and our own scripts fit the constants to them. Outside our DFT code they also relax the atoms, and they correct VASP's stress for its cutoff."}, "notes": ["VASP strained the relaxed crystal, in AM05."], "values": {"bulk_modulus_in_GPa": 169, "shear_modulus_in_GPa": 135, "Young's_modulus_in_GPa": 321}, "structure": {"cell": {"a": 3.046, "c": 18.514}, "sites": [["Ti", "2a", 0, 0, 0], ["Ti", "4f", "1/3", "2/3", 0.1266], ["Al", "2b", 0, 0, 0.25], ["C", "4f", "1/3", "2/3", 0.569]], "relaxed_in": "AM05", "starting_structure": "a calculated one from the Materials Project"}, "notes_on_the_results": {"notes": ["Elastic constants in GPa (atoms relaxed under strains of about 2%, x along a and y in the plane of a and b): C₁₁ = 377, C₁₂ = 81.7, C₁₃ = 74.7, C₃₃ = 311, C₄₄ = 127.", "A polycrystal, by Hill's mean: bulk modulus 169 GPa, shear modulus 135 GPa, Young's modulus 321 GPa, Poisson's ratio 0.18."]}, "run_times": {"this_calculation": ["The learned potential PET-OMat, finite-difference Hessian to precondition DFT's relaxation, 4 runs (12 atoms): 12 to 13 s each on 4 vCPUs (AMD EPYC), summing to 51 s.", "VASP, AM05 relaxation in a fixed cell for the elastic constants, 4 runs (12 atoms, 1,444 k-points, 3 steps): 6.1 to 37 min each on 16 vCPUs, summing to 77 min.", "Together these used 21 vCPU-hours."]}}